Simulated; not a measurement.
{"formula": "USbS4", "space_group": "C2/m", "property": "Bader charges", "method": {"name": "r²SCAN+rVV10, with Bader's analysis of the density", "program": "our DFT code", "known_error": "In our tests on over 100 crystals, our DFT code's and VASP's mean charges of an element differed by 0.01 e in the median, and by about 0.3 e at most, in perchlorates, where our DFT code's match a calculation with all the electrons."}, "notes": ["Sites are numbered by element in the order of the structure's list, and are given only where an element's atoms differ by 0.05 e or more.", "A Bader charge is not an oxidation state: in a salt it's usually smaller, and in an alloy it also counts how the atoms share the space.", "Our own script averages the atoms' charges, and gives any maximum of the density on a bond between two like atoms of a non-metal or metalloid to those atoms.", "The values leave out spin–orbit coupling.", "The remaining notes are on the crystal's structure and ground state.", "A partly filled 5f shell has several states in r²SCAN, and a calculation can end in one that is up to 0.1 eV per atom above the lowest, with another gap and another ranking of the magnetic orders.", "The ground state's moments on uranium are the spins alone, without the orbital moments that spin–orbit coupling brings. The real moments on uranium, and their order, may be quite different, or they may vanish.", "r²SCAN puts the filled 5f levels of uranium too high and the empty ones too low, so the real gap may be much wider than r²SCAN's.", "With spin–orbit coupling a gap in r²SCAN+rVV10 is usually too narrow, so it needn't be nearer the real one than the gap without.", "r²SCAN+rVV10 can choose the wrong magnetic order, or give one to a crystal that really has none."], "values": {"mean_charges_e": {"U": 2.15, "Sb": 1.33, "S": -0.87}, "charges_of_unlike_sites_e": {"S1": -0.84, "S2": -0.9}, "mean_basin_volumes_Å3": {"U": 18.7, "Sb": 20.3, "S": 29.4}}, "structure": {"cell": {"a": 13.374, "b": 3.976, "c": 6.849, "beta": 120.68}, "sites": [["U", "2a", 0, 0, 0], ["Sb", "2d", 0, 0.5, 0.5], ["S", "4i", 0.1214, 0, 0.8045], ["S", "4i", 0.3786, 0, 0.7211]], "relaxed_in": "r²SCAN+rVV10", "starting_structure": "a calculated one from the Alexandria database"}, "ground_state": {"method": "r²SCAN+rVV10", "program": "our DFT code", "energy_above_hull_meV_per_atom": 74, "magnetic_order": "antiferromagnetic"}, "run_times": {"this_property": ["Our DFT code, r²SCAN+rVV10 single point with Bader charges (12 atoms, 150 k-points, spin-polarised): 60 s on 16 vCPUs (AMD EPYC)."]}}